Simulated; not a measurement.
{"formula": "HfO2", "space_group": "P4_2/mnm", "property": "spin–orbit splittings at the band edges", "method": {"name": "r²SCAN with spin–orbit coupling", "program": "our DFT code", "known_error": "In our tests on 11 semiconductors with no atom heavier than tellurium, r²SCAN's split-off energies were typically 5% under the measured ones (in Carrier and Wei, arXiv:cond-mat/0403409), while its gaps are usually too narrow, and its spin splittings have had only one test against measurement (Sakano et al., arXiv:1205.3005)."}, "notes": ["The bands, and so the gap, were made self-consistent with spin–orbit coupling, with no atom moved.", "The crystal has an inversion, which with time reversal keeps every level twofold, so no band's spins are split.", "The remaining notes are on the crystal's structure and ground state.", "The gap in r²SCAN is typically 20 to 30% too narrow, by our tests."], "values": {"r²SCAN_gap_without_the_coupling_eV": 4.53, "r²SCAN_gap_with_the_coupling_eV": 4.52, "valence_top_at": "Γ", "conduction_bottom_at": "Γ", "valence_spin_splitting_meV": 0, "valence_spin_splitting_coefficient_α_eV_Å": 0, "conduction_spin_splitting_meV": 0, "conduction_spin_splitting_coefficient_α_eV_Å": 0}, "measured": ["Measured on HfO2 (amorphous): band gap 5.7 eV (electron energy loss spectroscopy).", "Measured on HfO2 (monoclinic, P21/c): band gap 6.0 eV (approximate).", "Measured on HfO2 (P21/c): band gap 5.9 eV."], "structure": {"cell": {"a": 4.838, "c": 3.22}, "sites": [["Hf", "2a", 0, 0, 0], ["O", "4f", 0.3051, 0.3051, 0]], "relaxed_in": "r²SCAN", "starting_structure": "a calculated one from the Materials Project"}, "ground_state": {"method": "r²SCAN", "program": "our DFT code", "energy_above_hull_meV_per_atom": 41, "magnetic_order": "none"}, "repeats": [{"of": "a study of the band edges with spin–orbit coupling", "report": ["VASP calculated the crystal again in r²SCAN with spin–orbit coupling, self-consistently and with no atom moved. VASP's levels were taken at the k-points of our DFT code's edges. The bands without the coupling are our DFT code's.", "Band gap with the coupling: 4.46 eV, direct, at Γ.", "Without the coupling, neither edge is a threefold level that lies clear of the other bands, so no split-off energy is given.", "The crystal has an inversion, which with time reversal keeps every level twofold, so no band's spins are split."]}], "notes_on_the_results": {"notes": ["Without the coupling, neither edge is a threefold level that lies clear of the other bands, so no split-off energy is given.", "The remaining notes are on the crystal's structure and ground state.", "The crystal lies 41 meV per atom above another structure of this formula, a measured one (COD 1528988) in space group P2_1/c."]}, "run_times": {"this_property": ["Our DFT code, r²SCAN+SOC single point with band energies (6 atoms, 175 k-points, with a search for the band edges over many further k-points): 6 s on 16 vCPUs (AMD EPYC)."]}}